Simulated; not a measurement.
{"formula": "CaB3O3(OH)5·H2O", "space_group": "P-1", "property": "spin–orbit splittings at the band edges", "method": {"name": "r²SCAN with spin–orbit coupling", "program": "dft", "known_error": "In our tests on 11 semiconductors with no atom heavier than tellurium, r²SCAN's split-off energies were typically 5% under the measured ones (in Carrier and Wei, arXiv:cond-mat/0403409), while its gaps are usually too narrow, and its spin splittings have had only one test against measurement (Sakano et al., arXiv:1205.3005)."}, "notes": ["The bands, and so the gap, were made self-consistent with spin–orbit coupling, with no atom moved.", "The crystal has an inversion, which with time reversal keeps every level twofold, so no band's spins are split.", "The remaining notes are on the crystal's structure and ground state.", "The gap in r²SCAN+rVV10 is typically 20 to 30% too narrow, by our tests."], "values": {"r²SCAN_gap_without_the_coupling_eV": 6.33, "r²SCAN_gap_with_the_coupling_eV": 6.33, "valence_top_at": "Γ", "conduction_bottom_at": "Γ", "valence_spin_splitting_meV": 0, "valence_spin_splitting_coefficient_α_eV_Å": 0, "conduction_spin_splitting_meV": 0, "conduction_spin_splitting_coefficient_α_eV_Å": 0}, "structure": {"cell": {"a": 6.416, "b": 6.546, "c": 8.17, "alpha": 86.74, "beta": 89.57, "gamma": 77.45}, "sites": [["Ca", "2i", 0.2446, 0.4907, 0.1237], ["H", "2i", 0.0538, 0.8734, 0.2854], ["H", "2i", 0.0603, 0.3345, 0.4013], ["H", "2i", 0.1516, 0.0404, 0.0849], ["H", "2i", 0.2242, 0.4552, 0.4748], ["H", "2i", 0.2699, 0.7593, 0.5604], ["H", "2i", 0.3344, 0.0795, 0.4001], ["H", "2i", 0.3574, 0.8214, 0.8442], ["B", "2i", 0.1684, 0.208, 0.8676], ["B", "2i", 0.3011, 0.5408, 0.7622], ["B", "2i", 0.4909, 0.1787, 0.6983], ["O", "2i", 0.0415, 0.8374, 0.1734], ["O", "2i", 0.1487, 0.437, 0.8453], ["O", "2i", 0.198, 0.6584, 0.6161], ["O", "2i", 0.2088, 0.1591, 0.0416], ["O", "2i", 0.2114, 0.3488, 0.3971], ["O", "2i", 0.3331, 0.0897, 0.7621], ["O", "2i", 0.3442, 0.929, 0.393], ["O", "2i", 0.3794, 0.6728, 0.8794], ["O", "2i", 0.4949, 0.3841, 0.7174]], "relaxed_in": "r²SCAN+rVV10", "starting_structure": "a measured one from the Crystallography Open Database"}, "ground_state": {"method": "r²SCAN+rVV10", "program": "dft", "energy_above_hull_meV_per_atom": 2, "magnetic_order": "none"}, "notes_on_the_results": {"notes": ["Without the coupling, neither edge is a threefold level that lies clear of the other bands, so no split-off energy is given."]}, "run_times": {"this_property": ["r²SCAN single point, 2 runs (40 atoms): 7 s (32 k-points) and 17 s (140 k-points) on 16 vCPUs (AMD EPYC).", "r²SCAN single point with band energies, 2 runs (40 atoms, 32 k-points): 9 s (bands at 22 k-points) and 18 s (bands at 112 k-points) on 16 vCPUs (AMD EPYC).", "r²SCAN+SOC single point with band energies (40 atoms, 32 k-points, with a search for the band edges over many further k-points): 34 s on 16 vCPUs (AMD EPYC).", "Together these used 23 vCPU-minutes."]}}